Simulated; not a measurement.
{"formula": "LiSiTe2", "space_group": "P-1", "property": "relaxed structure and formation energy", "method": {"name": "r²SCAN+rVV10", "program": "dft"}, "notes": ["A learned potential took the relaxation's first steps, and DFT finished it. No distortion of lower symmetry was looked for, except any that an order of spins or orbitals brings, so the crystal may be unstable against one.", "The values with spin–orbit coupling rest on a further run, with no atom moved. All the others leave it out.", "The hull is built from a list of measured and predicted phases of these elements, in the same method. Most of those were relaxed by a learned potential and then loosely by DFT, which in a few left the potential's cell as it was.", "A label such as Li1 counts that element's sites, in the structure's order.", "The formation energy is relative to bcc Li, diamond Si and trigonal Te.", "Our list of phases has no other structure of this formula, so none was compared.", "The gap in r²SCAN+rVV10 is typically 20 to 30% too narrow, by our tests."], "structure": {"cell": {"a": 7.24, "b": 8.985, "c": 11.196, "alpha": 75.46, "beta": 77.34, "gamma": 71.1}, "sites": [["Li", "1a", 0, 0, 0], ["Li", "1f", 0.5, 0, 0.5], ["Li", "2i", 0.0092, 0.3485, 0.6866], ["Li", "2i", 0.4738, 0.3214, 0.1767], ["Si", "2i", 0.035, 0.0445, 0.2939], ["Si", "2i", 0.0441, 0.745, 0.601], ["Si", "2i", 0.0634, 0.6081, 0.9504], ["Te", "2i", 0.2392, 0.33, 0.4256], ["Te", "2i", 0.2415, 0.1534, 0.0946], ["Te", "2i", 0.2502, 0.0106, 0.7511], ["Te", "2i", 0.2612, 0.6638, 0.0775], ["Te", "2i", 0.2641, 0.5231, 0.745], ["Te", "2i", 0.2853, 0.8056, 0.4032]], "relaxed_in": "r²SCAN+rVV10", "before_relaxation": {"source": "a guess, made by putting other elements into another crystal's structure, and relaxing or resizing it with learned potentials", "space_group": "P-1", "cell": {"a": 7.286, "b": 9.101, "c": 11.292, "alpha": 75.45, "beta": 77.12, "gamma": 70.81}, "sites": [["Li", "1a", 0, 0, 0], ["Li", "1f", 0.5, 0, 0.5], ["Li", "2i", 0.0112, 0.3467, 0.6885], ["Li", "2i", 0.4691, 0.3239, 0.1759], ["Si", "2i", 0.0359, 0.0463, 0.2939], ["Si", "2i", 0.0454, 0.7438, 0.602], ["Si", "2i", 0.0615, 0.6078, 0.95], ["Te", "2i", 0.2365, 0.3315, 0.4244], ["Te", "2i", 0.2422, 0.1535, 0.0948], ["Te", "2i", 0.248, 0.009, 0.751], ["Te", "2i", 0.2579, 0.6654, 0.0755], ["Te", "2i", 0.2648, 0.523, 0.7456], ["Te", "2i", 0.283, 0.8087, 0.4045]]}}, "values": {"formation_energy_eV_per_atom": -0.521, "energy_above_hull_meV_per_atom": 0, "cohesive_energy_eV_per_atom": 3.38, "band_gap_eV": 1.21, "gap_is_direct": false, "least_direct_gap_eV": 1.29, "density_g_per_cm3": 4.39, "volume_Å3_per_atom": 27.47, "magnetic_order": "none", "formation_energy_with_spin_orbit_eV_per_atom": -0.514, "band_gap_with_spin_orbit_eV": 1.17, "least_direct_gap_with_spin_orbit_eV": 1.24, "dimensions_of_bonding": 3, "is_polar": false, "nearest_neighbours_Å": {"Si–Si": 2.33, "Si–Te": 2.45, "Li–Te": 2.92}, "neighbours": {"Li1 and Li4": "6 Te at 2.93 to 3.06 Å [LiTe₆ octahedron, angles 83 to 100°]", "Li2 and Li3": "6 Te at 2.92 to 3.32 Å [LiTe₆ octahedron, uneven bonds, angles 81 to 101°]", "Si1, Si2 and Si3": "1 Si at 2.33 to 2.34 Å and 3 Te at 2.45 to 2.58 Å [SiTe₃, with angles of 104 to 117°]", "Te1, Te3 and Te4": "1 Si at 2.45 to 2.46 Å and 4 Li at 2.92 to 3.06 Å", "Te2, Te5 and Te6": "2 Si at 2.55 to 2.58 Å (89 to 96° apart) and 2 Li at 2.99 to 3.32 Å"}, "shortest_distances_of_other_pairs_Å": {"Li–Si": 3.48}, "lowest_mixture_of_other_formulas": [{"formula": "Si2Te3", "space_group": "P1", "share_of_atoms": 0.625, "formation_energy_eV_per_atom": -0.097, "structure_is_from": "our own calculations"}, {"formula": "Li2Te", "space_group": "Fm-3m", "share_of_atoms": 0.375, "formation_energy_eV_per_atom": -1.178, "structure_is_from": "the Materials Project"}], "energy_above_that_mixture_meV_per_atom": -19}, "notes_on_the_results": {"notes": ["Through its 6 Te, each Li shares edges with 4 Li and 0 to 4 Si, and corners with 6 Li (Li–Te–Li 170 to 177°) and 0 to 8 Si. Through its 3 Te, each Si shares edges with 2 Li, and corners with 4 Li and 2 Si (Si–Te–Si 89 to 96°).", "The relaxed crystal is itself among the listed phases, one built by analogy with a form of LiGeTe₂.", "No moments survive from a start with parallel spins.", "The band gap is indirect, from a point near k = (0.08, 0.16, 0.17) to the zone-boundary point k = (0, 0.5, 0.5). The least direct gap lies at the zone-boundary point k = (0, 0.5, 0.5). Here k is in the reciprocal axes of the conventional cell."], "on_the_method": {"known_error": "On compounds with a large volume per atom in our tests, it missed measured formation enthalpies by 0.06 eV per atom and volumes by 1.7% on average. Its competing phases and elements may have used any of our builds. Put on one zero, their energies agreed within 0.13 meV per atom in nine of ten, but about one magnetic run in fifty ended in another state."}}, "run_times": {"relaxation_and_ground_state": ["The learned potential PET-MAD, first guess at the structure, which DFT may not use (24 atoms): 17 s on 4 vCPUs (Intel Xeon).", "r²SCAN+rVV10 single point, 3 runs (24 atoms): from 8 s (12 k-points) to 20 s (18 k-points, spin-polarised) on 16 vCPUs, summing to 38 s.", "r²SCAN+rVV10 relaxation (24 atoms, 18 k-points, 6 steps): 38 s on 16 vCPUs (Intel Xeon).", "r²SCAN+rVV10 single point with band energies, 4 runs (24 atoms, 18 k-points): from 15 s (bands at 30 k-points) to 47 s (bands at 67 k-points) on 16 vCPUs (Intel Xeon), summing to 2.0 min.", "r²SCAN+rVV10+SOC single point with band energies (24 atoms, 12 k-points, bands at 13 k-points): 33 s on 16 vCPUs (Intel Xeon).", "Together these used 63 vCPU-minutes."]}}